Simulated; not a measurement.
{"formula": "PtSnS4", "space_group": "C2/m", "property": "refractive index and optical absorption", "method": {"name": "r²SCAN+rVV10 by independent particles, moved to HSE06's gap, without excitons, local fields, phonons or spin–orbit coupling", "program": "dft", "known_error": "In our tests on 54 crystals with direct gaps over 1.2 eV, it missed the refractive index measured below the gap by 3% on average, while Abbe numbers were about a quarter too high, and absorption near the edge was often only half the measured."}, "notes": ["Local fields would lower the index and the absorption most for light polarised perpendicular to its layers. In our tests on four layered semiconductors, that index less the one within the layers was 0.2 to 0.6 too high, so a large birefringence may be half the real one, and a small one many times too small or of the wrong sign.", "The onsets share the error of HSE06's gap. In our tests on nine compounds of Pd, Pt or Ir without moments, none an oxide, fluoride or chloride, HSE06 missed the measured gap by 0.3 eV on average, either way.", "Coordinates of k are in the reciprocal axes of the conventional cell.", "The remaining notes are on the crystal's structure and ground state.", "The gap in r²SCAN+rVV10 is typically 20 to 30% too narrow, by our tests."], "values": {"refractive_index_at_long_wavelengths": 3.05, "electronic_permittivity": 9.31, "refractive_index_at_589_nm": 3.57, "refractive_index_at_589_nm_by_polarisation": {"at 34° from a": 3.33, "at 23° from c": 3.55, "along b": 3.82}, "birefringence_at_long_wavelengths": 0.322, "birefringence_at_589_nm": 0.494, "abbe_number": null, "onset_of_direct_absorption_at_1_per_μm_eV": 2.38, "onset_above_band_gap_eV": 0.43, "onset_of_direct_absorption_at_10_per_μm_eV": 2.42, "direct_absorption_at_589_nm_per_μm": 0, "efficiency_of_an_ideal_solar_cell_0.5_μm_thick_by_direct_absorption_percent": 11.6}, "structure": {"cell": {"a": 11.412, "b": 3.605, "c": 6.221, "beta": 100.86}, "sites": [["Pt", "2a", 0, 0, 0], ["Sn", "2d", 0, 0.5, 0.5], ["S", "4i", 0.1247, 0, 0.3552], ["S", "4i", 0.3841, 0, 0.1063]], "relaxed_in": "r²SCAN+rVV10", "starting_structure": "a calculated one from the Alexandria database"}, "ground_state": {"method": "r²SCAN+rVV10", "program": "dft", "energy_above_hull_meV_per_atom": 3, "magnetic_order": "none"}, "notes_on_the_results": {"notes": ["Every transition is moved up by 0.60 eV, which makes the least direct gap 2.38 eV, as in HSE06. The band gap in HSE06 is 1.95 eV, and without phonons nothing is absorbed between the two.", "The transition across r²SCAN+rVV10's least direct gap, at a point near k = (0.06, 0.16, 0.14), is allowed: its Kane energy 2|p|²/m is 1.19 eV, as a mean over polarisations.", "The polarisations' onsets lie close together: their spread, from where one reaches 1 per μm to where all do, is 0.01 eV.", "Up to 9 eV, the mean ε₂, smoothed, has peaks of 12 at 3.6 eV, 10 at 4.8 eV and 8.1 at 7.4 eV.", "The mean index rises by 0.6757 from 656 to 486 nm, for an Abbe number of 3.8, which doesn't count, since the crystal absorbs at or near those wavelengths.", "Sunlight (AM1.5G) offers 15.8 mA/cm² above the band gap of 1.95 eV, of which a film 500 nm thick on a mirror, with no reflection at its front, absorbs 7.7 by direct transitions. With only the radiative loss of a perfect absorber with that gap, a film's efficiency would be 11.6%. With so indirect a gap a real film also absorbs with a phonon's help, as silicon does, and could be far more efficient."]}, "run_times": {"this_property": ["HSE06 single point with band energies (6 atoms, 128 k-points, bands at 4 k-points): 20 s on 16 vCPUs (AMD EPYC).", "r²SCAN+rVV10 single point with independent-particle optics, 2 runs (6 atoms, 128 k-points): 12 s (1 k-point for the optics, 16 empty bands) and 2.3 min (30 empty bands) on 4 vCPUs (AMD EPYC).", "Together these used 15 vCPU-minutes."]}}